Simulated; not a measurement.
{"formula": "HfIrGa", "space_group": "Pnma", "property": "Mössbauer parameters", "of": {"nucleus": "193Ir"}, "method": {"name": "r²SCAN", "program": "dft", "known_error": "These runs use's own PAW data, which differ from the ground state's."}, "notes": ["Spin–orbit coupling is left out, which can move the gradients at and beside Hf and Ir. In our tests it moved some heavy elements' by next to nothing, and Bi's in Bi₂Se₃ by over half.", "Where the asymmetry is near 1, the signs and Vzz's axis say little."], "structure": {"cell": {"a": 6.378, "b": 4.281, "c": 7.447}, "sites": [["Hf", "4c", 0.015, 0.25, 0.1857], ["Ir", "4c", 0.2502, 0.25, 0.8935], ["Ga", "4c", 0.1531, 0.25, 0.5662]], "relaxed_in": "r²SCAN", "starting_structure": "a calculated one from the Alexandria database"}, "values": {"sites": {"Ir": {"isomer_shift_mm_per_s": 1.42, "quadrupole_splitting_mm_per_s": 4.19, "Vzz_1e21_V_per_m2": 24.5, "asymmetry": 0.83, "Vzz_axis": "at 76° to its shortest bond (to Ga)"}}}, "ground_state": {"method": "r²SCAN", "program": "dft", "energy_above_hull_meV_per_atom": 44, "magnetic_order": "none"}, "notes_on_the_results": {"notes": ["The parameters are for atoms at rest. Velocities are for the γ ray of 73 keV. The splitting has the sign of eQVzz, for the ground level's tabulated quadrupole moment Q of +751 mb (Stone, IAEA, INDC(NDS)-0833, 2021).", "By Löwdin's projections in the DFT code, Ir's d orbitals hold 8.05 electrons, and dxy + dx²−y² − (dxz + dyz)/2 − dz² is −0.03, with z along the axis of Vzz. These counts move charge from anions to cations, so they compare only between sites with like neighbours, and to about 0.03 electron. A positive imbalance makes Vzz more positive, but uneven p orbitals, which aren't counted, often outweigh it.", "The isomer shift is against Ir metal, from the density at the nucleus by a straight line that is fitted to the measured shifts of 7 sites. So few sites make the known error itself unsure, and five of them are complex ions, which we calculated in salts of our own choice.", "The remaining notes are on the crystal's structure and ground state.", "The crystal lies 44 meV per atom above another structure of this formula, one built by analogy with a form of HfRhGa, in space group P-62m."]}, "run_times": {"this_property": ["r²SCAN single point with electric field gradients (12 atoms, 924 k-points): 2.7 min on 4 vCPUs (Intel Xeon).", "r²SCAN single point with electric field gradients on a coarser k-mesh as a check (12 atoms, 432 k-points): 95 s on 4 vCPUs (Intel Xeon).", "r²SCAN single point (12 atoms, 432 k-points): 1.7 min on 4 vCPUs (Intel Xeon).", "Together these used 24 vCPU-minutes."]}}